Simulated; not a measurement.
{"formula": "Sc3RuGa3", "space_group": "C2/m", "property": "plasma frequency and Fermi velocity", "method": {"name": "r²SCAN", "program": "The DFT code and BoltzTraP2 26.3.1", "known_error": "In our tests on 28 metals, its plasma frequencies missed the measured ones by 13% in the median and were mostly too high, most of all in the magnets Fe and FeSn, at 1.7 and 2.6 times the measured."}, "notes": ["BoltzTraP2 interpolated the bands from 598 irreducible k-points. The sums over the Fermi surface are at 300 K, without spin–orbit coupling. The plasma frequency is Drude's, unscreened. All electrons are taken to have one mean free path λ, which isn't calculated. Correlations that make electrons heavier are left out."], "caution": "The crystal's structure or ground state is in some doubt; see the notes after the results.", "values": {"plasma_frequency_eV": 3.13, "rms_fermi_velocity_1e5_m_per_s": 3.48, "resistivity_times_mean_free_path_1e-16_ohm_m2": 19.2, "lowest_plasma_frequency_eV": 1.38, "highest_plasma_frequency_eV": 4.9, "resistivity_times_mean_free_path_along_best_axis_1e-16_ohm_m2": 8.44, "resistivity_times_mean_free_path_along_worst_axis_1e-16_ohm_m2": 72.2}, "structure": {"cell": {"a": 10.466, "b": 3.667, "c": 14.262, "beta": 107.05}, "sites": [["Sc", "4i", 0.0258, 0, 0.3793], ["Sc", "4i", 0.117, 0, 0.9235], ["Sc", "4i", 0.2377, 0, 0.2393], ["Ru", "4i", 0.2747, 0, 0.6228], ["Ga", "4i", 0.3644, 0, 0.4666], ["Ga", "4i", 0.3925, 0, 0.9258], ["Ga", "4i", 0.4838, 0, 0.7758]], "relaxed_in": "r²SCAN", "starting_structure": "a calculated one from the Alexandria database"}, "ground_state": {"method": "r²SCAN", "program": "dft", "energy_above_hull_meV_per_atom": 69, "magnetic_order": "none"}, "notes_on_the_results": {"notes": ["The plasma frequency is 4.90 eV along b, 1.86 at 2° from the normal to the bc plane and 1.38 at 2° from c, with a root mean square of 3.13. On their own k-mesh, these sums have 0.58 states per eV and atom at the Fermi level.", "The resistivity times λ is 8.44 × 10⁻¹⁶ Ω m² along b, 41.9 at 6° from the normal to the bc plane and 72.2 at 6° from c, with a harmonic mean of 19.2.", "The remaining notes are on the crystal's structure and ground state.", "Started from a learned potential's guess instead, DFT relaxes the crystal into another form, with space group C2/m and 18.82 Å³ per atom, which is 3 meV per atom lower."]}, "run_times": {"this_property": ["r²SCAN single point with band energies, 5 runs (14 atoms, 216 k-points): from 16 s (bands at 91 k-points) to 56 s (bands at 598 k-points) on 16 vCPUs, summing to 2.3 min.", "BoltzTraP2, band interpolation and Boltzmann transport, 3 runs (14 atoms, 11 bands): from 3 s (91 irreducible k-points) to 4 s (598 irreducible k-points) on 4 vCPUs (AMD EPYC), summing to 10 s.", "Together these used 37 vCPU-minutes."]}}